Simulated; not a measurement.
{"formula": "Nb4V2Si5", "space_group": "Ibam", "property": "shifts of the vibrations at Γ with pressure", "method": {"name": "harmonic modes at Γ, from force constants by perturbation theory in r²SCAN, in cells with 2% less and more volume, with the shape and atoms relaxed", "program": "The DFT code, with our own scripts for the modes and their slopes", "known_error": "In our only test on a metal, Sb, the slope was nearly twice the measured one, while in 14 insulators without moments, half of 62 measured slopes, all under 10 cm⁻¹ per GPa, were met within 0.4."}, "notes": ["A Grüneisen parameter is −d ln ν/d ln V, and a slope is that times the frequency over the bulk modulus, both at zero pressure and 0 K.", "In our tests, two codes' Grüneisen parameters differed by up to 0.15 for lines above 170 cm⁻¹, and mostly by up to 0.4 for those from 90 to 150, and none under 90 was compared. For a line near 90 cm⁻¹ that pressure softens fast, they were −5.9 and −4.4.", "In our tests on 20 non-magnetic metals in r²SCAN, 1.5 times the k-points along each axis changed the highest line's Grüneisen parameter by 3% or less in 18, and by 10 and 14% in the other two.", "The k-points can move a metal's low modes far: in our tests a denser mesh raised one by half in one metal, and made a large imaginary one real in another."], "caution": "Some of these results are doubtful; see the notes after them.", "structure": {"cell": {"a": 7.859, "b": 16.395, "c": 4.986}, "sites": [["Nb", "8j", 0.1143, 0.1436, 0], ["Nb", "8j", 0.2453, 0.4359, 0], ["V", "8g", 0, 0.3088, 0.25], ["Si", "4a", 0, 0, 0.25], ["Si", "8j", 0.0831, 0.5671, 0], ["Si", "8j", 0.2055, 0.7826, 0]], "relaxed_in": "r²SCAN", "starting_structure": "a calculated one from the Materials Project"}, "values": {"highest_mode_slope_cm-1_per_GPa": 3.2, "highest_mode_gruneisen_parameter": 1.41, "least_gruneisen_parameter_of_modes_from_50_cm-1": 1.2, "modes": [{"frequency_cm-1": 130, "symmetry": "B3g", "allowed_in": "Raman", "gruneisen_parameter": 1.4, "slope_cm-1_per_GPa": 0.9, "kinetic_energy_and_motion": "Nb 88%"}, {"frequency_cm-1": 132, "symmetry": "B3u", "allowed_in": "infrared", "gruneisen_parameter": 1.9, "slope_cm-1_per_GPa": 1.2, "kinetic_energy_and_motion": "Nb 77%"}, {"frequency_cm-1": 134, "symmetry": "B1g", "allowed_in": "Raman", "gruneisen_parameter": 1.9, "slope_cm-1_per_GPa": 1.3, "kinetic_energy_and_motion": "Nb 89%"}, {"frequency_cm-1": 143, "symmetry": "B2u", "allowed_in": "infrared", "gruneisen_parameter": 2.5, "slope_cm-1_per_GPa": 1.8, "kinetic_energy_and_motion": "Nb 93%"}, {"frequency_cm-1": 144, "symmetry": "B1g", "allowed_in": "Raman", "gruneisen_parameter": 2.3, "slope_cm-1_per_GPa": 1.7, "kinetic_energy_and_motion": "Nb 84%"}, {"frequency_cm-1": 147, "symmetry": "B3u", "allowed_in": "infrared", "gruneisen_parameter": 1.8, "slope_cm-1_per_GPa": 1.3, "kinetic_energy_and_motion": "Nb 50%, V 33%, Si 17%"}, {"frequency_cm-1": 147, "symmetry": "B3g", "allowed_in": "Raman", "gruneisen_parameter": 1.4, "slope_cm-1_per_GPa": 1.0, "kinetic_energy_and_motion": "Nb 62%, Si 25%"}, {"frequency_cm-1": 152, "symmetry": "B2g", "allowed_in": "Raman", "gruneisen_parameter": 1.2, "slope_cm-1_per_GPa": 0.9, "kinetic_energy_and_motion": "Nb 73%, Si 23%"}, {"frequency_cm-1": 158, "symmetry": "Ag", "allowed_in": "Raman", "gruneisen_parameter": 2.5, "slope_cm-1_per_GPa": 1.9, "kinetic_energy_and_motion": "Nb 98%"}, {"frequency_cm-1": 160, "symmetry": "B1u", "allowed_in": "infrared", "gruneisen_parameter": 2.1, "slope_cm-1_per_GPa": 1.7, "kinetic_energy_and_motion": "Nb 73%, Si 18%"}, {"frequency_cm-1": 162, "symmetry": "Ag", "allowed_in": "Raman", "gruneisen_parameter": 1.9, "slope_cm-1_per_GPa": 1.5, "kinetic_energy_and_motion": "Nb 88%"}, {"frequency_cm-1": 163, "symmetry": "B1u", "allowed_in": "infrared", "gruneisen_parameter": 1.8, "slope_cm-1_per_GPa": 1.4, "kinetic_energy_and_motion": "V 53%, Nb 27%, Si 19%"}, {"frequency_cm-1": 163, "symmetry": "B2u", "allowed_in": "infrared", "gruneisen_parameter": 1.8, "slope_cm-1_per_GPa": 1.4, "kinetic_energy_and_motion": "Nb 63%, V 20%, Si 17%"}, {"frequency_cm-1": 164, "symmetry": "B3u", "allowed_in": "infrared", "gruneisen_parameter": 1.9, "slope_cm-1_per_GPa": 1.5, "kinetic_energy_and_motion": "Nb 87%"}, {"frequency_cm-1": 164, "symmetry": "B1g", "allowed_in": "Raman", "gruneisen_parameter": 1.6, "slope_cm-1_per_GPa": 1.3, "kinetic_energy_and_motion": "Nb 80%"}, {"frequency_cm-1": 170, "symmetry": "B2g", "allowed_in": "Raman", "gruneisen_parameter": 2.11, "slope_cm-1_per_GPa": 1.8, "kinetic_energy_and_motion": "Nb 84%, Si 15%"}, {"frequency_cm-1": 172, "symmetry": "Au", "allowed_in": "neither Raman nor infrared", "gruneisen_parameter": 1.97, "slope_cm-1_per_GPa": 1.7, "kinetic_energy_and_motion": "Nb 82%, Si 18%"}, {"frequency_cm-1": 178, "symmetry": "Au", "allowed_in": "neither Raman nor infrared", "gruneisen_parameter": 1.2, "slope_cm-1_per_GPa": 1.1, "kinetic_energy_and_motion": "Nb 73%, Si 21%"}, {"frequency_cm-1": 181, "symmetry": "B3g", "allowed_in": "Raman", "gruneisen_parameter": 1.96, "slope_cm-1_per_GPa": 1.8, "kinetic_energy_and_motion": "V 77%"}, {"frequency_cm-1": 185, "symmetry": "Ag", "allowed_in": "Raman", "gruneisen_parameter": 1.49, "slope_cm-1_per_GPa": 1.4, "kinetic_energy_and_motion": "Nb 67%, V 17%, Si 16%"}, {"frequency_cm-1": 204, "symmetry": "B2u", "allowed_in": "infrared", "gruneisen_parameter": 1.65, "slope_cm-1_per_GPa": 1.7, "kinetic_energy_and_motion": "Nb 85%"}, {"frequency_cm-1": 205, "symmetry": "B3u", "allowed_in": "infrared", "gruneisen_parameter": 1.62, "slope_cm-1_per_GPa": 1.6, "kinetic_energy_and_motion": "Nb 69%, V 19%"}, {"frequency_cm-1": 210, "symmetry": "B1u", "allowed_in": "infrared", "gruneisen_parameter": 1.79, "slope_cm-1_per_GPa": 1.9, "kinetic_energy_and_motion": "V 61%, Si 32%; stretches V–Si"}, {"frequency_cm-1": 212, "symmetry": "B2g", "allowed_in": "Raman", "gruneisen_parameter": 2.1, "slope_cm-1_per_GPa": 2.2, "kinetic_energy_and_motion": "Si 51%, V 25%, Nb 24%; stretches Si–Si"}, {"frequency_cm-1": 216, "symmetry": "B3g", "allowed_in": "Raman", "gruneisen_parameter": 1.96, "slope_cm-1_per_GPa": 2.1, "kinetic_energy_and_motion": "Si 49%, V 29%, Nb 21%; stretches Si–Si"}, {"frequency_cm-1": 221, "symmetry": "B1g", "allowed_in": "Raman", "gruneisen_parameter": 1.69, "slope_cm-1_per_GPa": 1.8, "kinetic_energy_and_motion": "Nb 56%, V 29%"}, {"frequency_cm-1": 226, "symmetry": "Ag", "allowed_in": "Raman", "gruneisen_parameter": 1.6, "slope_cm-1_per_GPa": 1.8, "kinetic_energy_and_motion": "Nb 59%, V 32%"}, {"frequency_cm-1": 233, "symmetry": "B1g", "allowed_in": "Raman", "gruneisen_parameter": 1.88, "slope_cm-1_per_GPa": 2.2, "kinetic_energy_and_motion": "V 58%, Nb 34%"}, {"frequency_cm-1": 241, "symmetry": "Au", "allowed_in": "neither Raman nor infrared", "gruneisen_parameter": 1.82, "slope_cm-1_per_GPa": 2.2, "kinetic_energy_and_motion": "Si 58%, Nb 26%, V 17%"}, {"frequency_cm-1": 249, "symmetry": "B2u", "allowed_in": "infrared", "gruneisen_parameter": 1.39, "slope_cm-1_per_GPa": 1.7, "kinetic_energy_and_motion": "Nb 45%, V 36%, Si 19%"}, {"frequency_cm-1": 257, "symmetry": "B1u", "allowed_in": "infrared", "gruneisen_parameter": 1.83, "slope_cm-1_per_GPa": 2.3, "kinetic_energy_and_motion": "Si 80%, Nb 16%"}, {"frequency_cm-1": 260, "symmetry": "Ag", "allowed_in": "Raman", "gruneisen_parameter": 1.51, "slope_cm-1_per_GPa": 1.9, "kinetic_energy_and_motion": "Nb 61%, V 32%"}, {"frequency_cm-1": 260, "symmetry": "B3g", "allowed_in": "Raman", "gruneisen_parameter": 1.83, "slope_cm-1_per_GPa": 2.4, "kinetic_energy_and_motion": "Si 79%; stretches V–Si"}, {"frequency_cm-1": 263, "symmetry": "B2g", "allowed_in": "Raman", "gruneisen_parameter": 2.21, "slope_cm-1_per_GPa": 2.9, "kinetic_energy_and_motion": "Si 95%; stretches Si–Si"}, {"frequency_cm-1": 265, "symmetry": "Au", "allowed_in": "neither Raman nor infrared", "gruneisen_parameter": 1.94, "slope_cm-1_per_GPa": 2.5, "kinetic_energy_and_motion": "Si 68%, Nb 19%; stretches Si–Si"}, {"frequency_cm-1": 273, "symmetry": "B1g", "allowed_in": "Raman", "gruneisen_parameter": 1.92, "slope_cm-1_per_GPa": 2.6, "kinetic_energy_and_motion": "V 62%, Si 24%"}, {"frequency_cm-1": 284, "symmetry": "B3u", "allowed_in": "infrared", "gruneisen_parameter": 2.15, "slope_cm-1_per_GPa": 3.0, "kinetic_energy_and_motion": "V 73%, Si 21%"}, {"frequency_cm-1": 288, "symmetry": "B1u", "allowed_in": "infrared", "gruneisen_parameter": 1.47, "slope_cm-1_per_GPa": 2.1, "kinetic_energy_and_motion": "Si 70%, V 24%"}, {"frequency_cm-1": 295, "symmetry": "B1u", "allowed_in": "infrared", "gruneisen_parameter": 1.59, "slope_cm-1_per_GPa": 2.3, "kinetic_energy_and_motion": "Si 58%, V 33%; stretches V–Si"}, {"frequency_cm-1": 302, "symmetry": "B2g", "allowed_in": "Raman", "gruneisen_parameter": 1.85, "slope_cm-1_per_GPa": 2.8, "kinetic_energy_and_motion": "Si 85%"}, {"frequency_cm-1": 321, "symmetry": "B3g", "allowed_in": "Raman", "gruneisen_parameter": 1.88, "slope_cm-1_per_GPa": 3.0, "kinetic_energy_and_motion": "V 66%, Si 33%; stretches V–Si"}, {"frequency_cm-1": 325, "symmetry": "Ag", "allowed_in": "Raman", "gruneisen_parameter": 1.81, "slope_cm-1_per_GPa": 2.9, "kinetic_energy_and_motion": "Si 92%; stretches V–Si"}, {"frequency_cm-1": 326, "symmetry": "B2u", "allowed_in": "infrared", "gruneisen_parameter": 1.77, "slope_cm-1_per_GPa": 2.8, "kinetic_energy_and_motion": "Si 83%"}, {"frequency_cm-1": 329, "symmetry": "B2u", "allowed_in": "infrared", "gruneisen_parameter": 1.71, "slope_cm-1_per_GPa": 2.8, "kinetic_energy_and_motion": "Si 89%; stretches V–Si"}, {"frequency_cm-1": 332, "symmetry": "B3u", "allowed_in": "infrared", "gruneisen_parameter": 1.72, "slope_cm-1_per_GPa": 2.8, "kinetic_energy_and_motion": "Si 70%, V 20%; stretches V–Si"}, {"frequency_cm-1": 336, "symmetry": "B3u", "allowed_in": "infrared", "gruneisen_parameter": 1.67, "slope_cm-1_per_GPa": 2.8, "kinetic_energy_and_motion": "Si 79%; stretches V–Si"}, {"frequency_cm-1": 341, "symmetry": "B1g", "allowed_in": "Raman", "gruneisen_parameter": 1.95, "slope_cm-1_per_GPa": 3.3, "kinetic_energy_and_motion": "Si 70%, V 20%; stretches V–Si"}, {"frequency_cm-1": 343, "symmetry": "Au", "allowed_in": "neither Raman nor infrared", "gruneisen_parameter": 1.57, "slope_cm-1_per_GPa": 2.6, "kinetic_energy_and_motion": "V 64%, Si 35%; stretches V–Si"}, {"frequency_cm-1": 345, "symmetry": "B2u", "allowed_in": "infrared", "gruneisen_parameter": 1.61, "slope_cm-1_per_GPa": 2.7, "kinetic_energy_and_motion": "Si 74%, Nb 17%"}, {"frequency_cm-1": 346, "symmetry": "B2g", "allowed_in": "Raman", "gruneisen_parameter": 1.58, "slope_cm-1_per_GPa": 2.7, "kinetic_energy_and_motion": "V 69%, Si 30%; stretches V–Si"}, {"frequency_cm-1": 368, "symmetry": "B1g", "allowed_in": "Raman", "gruneisen_parameter": 1.73, "slope_cm-1_per_GPa": 3.1, "kinetic_energy_and_motion": "Si 83%, Nb 17%; stretches Si–Si"}, {"frequency_cm-1": 379, "symmetry": "Ag", "allowed_in": "Raman", "gruneisen_parameter": 1.71, "slope_cm-1_per_GPa": 3.2, "kinetic_energy_and_motion": "Si 88%; stretches Si–Si"}, {"frequency_cm-1": 408, "symmetry": "B1g", "allowed_in": "Raman", "gruneisen_parameter": 1.47, "slope_cm-1_per_GPa": 3.0, "kinetic_energy_and_motion": "Si 99%; stretches V–Si"}, {"frequency_cm-1": 410, "symmetry": "B2u", "allowed_in": "infrared", "gruneisen_parameter": 1.42, "slope_cm-1_per_GPa": 2.9, "kinetic_energy_and_motion": "Si 97%; stretches V–Si"}, {"frequency_cm-1": 411, "symmetry": "B3g", "allowed_in": "Raman", "gruneisen_parameter": 1.27, "slope_cm-1_per_GPa": 2.6, "kinetic_energy_and_motion": "Si 94%"}, {"frequency_cm-1": 414, "symmetry": "Ag", "allowed_in": "Raman", "gruneisen_parameter": 1.41, "slope_cm-1_per_GPa": 2.9, "kinetic_energy_and_motion": "Si 96%; stretches V–Si"}, {"frequency_cm-1": 415, "symmetry": "B3u", "allowed_in": "infrared", "gruneisen_parameter": 1.5, "slope_cm-1_per_GPa": 3.1, "kinetic_energy_and_motion": "Si 93%; stretches V–Si"}, {"frequency_cm-1": 436, "symmetry": "B3u", "allowed_in": "infrared", "gruneisen_parameter": 1.4, "slope_cm-1_per_GPa": 3.0, "kinetic_energy_and_motion": "Si 86%"}, {"frequency_cm-1": 437, "symmetry": "B1g", "allowed_in": "Raman", "gruneisen_parameter": 1.94, "slope_cm-1_per_GPa": 4.2, "kinetic_energy_and_motion": "Si 93%; stretches Si–Si"}, {"frequency_cm-1": 449, "symmetry": "B3u", "allowed_in": "infrared", "gruneisen_parameter": 1.52, "slope_cm-1_per_GPa": 3.4, "kinetic_energy_and_motion": "Si 79%; stretches V–Si"}, {"frequency_cm-1": 449, "symmetry": "B1g", "allowed_in": "Raman", "gruneisen_parameter": 1.55, "slope_cm-1_per_GPa": 3.4, "kinetic_energy_and_motion": "Si 81%; stretches V–Si"}, {"frequency_cm-1": 457, "symmetry": "B2u", "allowed_in": "infrared", "gruneisen_parameter": 1.46, "slope_cm-1_per_GPa": 3.3, "kinetic_energy_and_motion": "Si 77%; stretches V–Si"}, {"frequency_cm-1": 460, "symmetry": "Ag", "allowed_in": "Raman", "gruneisen_parameter": 1.41, "slope_cm-1_per_GPa": 3.2, "kinetic_energy_and_motion": "Si 82%; stretches V–Si"}], "bulk_modulus_GPa": 203, "percent_change_of_axes_for_1_percent_of_volume": {"a": 0.32, "b": 0.31, "c": 0.37}}, "ground_state": {"method": "r²SCAN", "program": "dft", "energy_above_hull_meV_per_atom": 0, "magnetic_order": "none"}, "notes_on_the_results": {"notes": ["If it's really a metal, free electrons largely hide the infrared lines.", "A separate calculation of its harmonic spectrum, by frozen waves, found no imaginary mode at its own wavevectors."]}, "run_times": {"this_property": ["r²SCAN relaxation in a fixed cell, 6 runs (22 atoms, 320 k-points): from 38 s to 63 s (both of those: 4 steps) on 16 vCPUs, summing to 4.9 min.", "r²SCAN DFPT Γ-point phonons with their ground state, 3 runs (22 atoms, 320 k-points): 2.0 to 2.1 h each on 16 vCPUs (Intel Xeon), summing to 6.2 h.", "Together these used 100 vCPU-hours."]}}